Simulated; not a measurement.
{"formula": "Ge13Si18P", "space_group": "Pm", "property": "relaxed structure and formation energy", "method": {"name": "r²SCAN", "program": "dft", "known_error": "On alloys and other crystals with few anions or none in our tests, it missed measured formation enthalpies by 0.05 eV per atom and volumes by 1.5% on average. Its competing phases and elements may have used any of our builds. Put on one zero, their energies agreed within 0.13 meV per atom in nine of ten, but about one magnetic run in fifty ended in another state."}, "notes": ["A learned potential took the relaxation's first steps, and DFT finished it. No distortion of lower symmetry was looked for, except any that an order of spins or orbitals brings, so the crystal may be unstable against one.", "The hull is built from a list of measured and predicted phases of these elements, in the same method. Most of those were relaxed by a learned potential and then loosely by DFT, which in a few left the potential's cell as it was.", "The states at the Fermi level are averaged over about 0.1 eV.", "A label such as Ge1 counts that element's sites, in the structure's order.", "Our list of phases has no other structure of this formula, so none was compared."], "structure": {"cell": {"a": 5.497, "b": 3.926, "c": 31.142, "beta": 90}, "sites": [["Ge", "1a", 0, 0, 0], ["Ge", "1a", -0.0009, 0, 0.2506], ["Ge", "1a", -0.0018, 0, 0.5031], ["Ge", "1a", 0.0104, 0, 0.8753], ["Ge", "1a", 0.2481, 0, 0.5683], ["Ge", "1a", 0.249, 0, 0.3157], ["Ge", "1a", 0.2599, 0, 0.0641], ["Ge", "1a", 0.2703, 0, 0.811], ["Ge", "1b", 0.5091, 0.5, 0.3146], ["Ge", "1b", 0.5096, 0.5, 0.5673], ["Ge", "1b", 0.7479, 0.5, 0.8758], ["Ge", "1b", 0.759, 0.5, 0.1265], ["Ge", "1b", 0.7591, 0.5, 0.3797], ["Si", "1a", 0.0103, 0, 0.1271], ["Si", "1a", 0.0089, 0, 0.3797], ["Si", "1a", 0.2606, 0, 0.9383], ["Si", "1a", 0.2621, 0, 0.6917], ["Si", "1a", 0.2587, 0, 0.1885], ["Si", "1a", 0.2583, 0, 0.441], ["Si", "1a", 0.9983, 0, 0.6316], ["Si", "1b", 0.5, 0.5, 0.9392], ["Si", "1b", 0.5003, 0.5, 0.189], ["Si", "1b", 0.4992, 0.5, 0.4418], ["Si", "1b", 0.5057, 0.5, 0.6922], ["Si", "1b", 0.5104, 0.5, 0.0631], ["Si", "1b", 0.5213, 0.5, 0.8103], ["Si", "1b", 0.7495, 0.5, 0.0005], ["Si", "1b", 0.7492, 0.5, 0.2504], ["Si", "1b", 0.7483, 0.5, 0.5031], ["Si", "1b", 0.7561, 0.5, 0.6308], ["Si", "1b", 0.7804, 0.5, 0.7504], ["P", "1a", 0.0031, 0, 0.7502]], "relaxed_in": "r²SCAN", "before_relaxation": {"source": "a calculated one from the Open Quantum Materials Database", "space_group": "Pm", "cell": {"a": 5.536, "b": 3.95, "c": 31.363, "beta": 90}, "sites": [["Ge", "1a", 0, 0, 0], ["Ge", "1a", 0.0004, 0, 0.249], ["Ge", "1a", 0.0013, 0, 0.5006], ["Ge", "1a", 0.0091, 0, 0.8749], ["Ge", "1a", 0.25, 0, 0.5662], ["Ge", "1a", 0.252, 0, 0.314], ["Ge", "1a", 0.2626, 0, 0.0639], ["Ge", "1a", 0.268, 0, 0.8098], ["Ge", "1b", 0.5123, 0.5, 0.3128], ["Ge", "1b", 0.5135, 0.5, 0.5652], ["Ge", "1b", 0.744, 0.5, 0.8751], ["Ge", "1b", 0.7621, 0.5, 0.1259], ["Ge", "1b", 0.7638, 0.5, 0.3778], ["Si", "1a", 0.0129, 0, 0.1266], ["Si", "1a", 0.0132, 0, 0.3778], ["Si", "1a", 0.2598, 0, 0.9381], ["Si", "1a", 0.2609, 0, 0.69], ["Si", "1a", 0.2616, 0, 0.1874], ["Si", "1a", 0.2626, 0, 0.4387], ["Si", "1a", 0.9991, 0, 0.6298], ["Si", "1b", 0.4989, 0.5, 0.9391], ["Si", "1b", 0.5017, 0.5, 0.1879], ["Si", "1b", 0.5025, 0.5, 0.4397], ["Si", "1b", 0.5043, 0.5, 0.6905], ["Si", "1b", 0.5121, 0.5, 0.0628], ["Si", "1b", 0.5199, 0.5, 0.809], ["Si", "1b", 0.7489, 0.5, 0.0004], ["Si", "1b", 0.7507, 0.5, 0.2488], ["Si", "1b", 0.7511, 0.5, 0.5007], ["Si", "1b", 0.7566, 0.5, 0.6292], ["Si", "1b", 0.7772, 0.5, 0.7488], ["P", "1a", 0.0012, 0, 0.7484]]}}, "values": {"formation_energy_eV_per_atom": 0.022, "energy_above_hull_meV_per_atom": 34, "cohesive_energy_eV_per_atom": 4.29, "band_gap_eV": 0.0, "states_at_fermi_level_per_eV_per_atom": 0.09, "unenhanced_sommerfeld_coefficient_mJ_per_K2_per_mol_of_atoms": 0.22, "density_g_per_cm3": 3.66, "volume_Å3_per_atom": 21.0, "magnetic_order": "none", "dimensions_of_bonding": 3, "is_polar": true, "nearest_neighbours_Å": {"Si–P": 2.31, "Si–Si": 2.35, "Ge–Si": 2.39, "Ge–P": 2.4}, "neighbours": {"Ge1, Ge2, Ge3, Ge7 and Ge13": "3 Si at 2.40 Å and 1 Ge at 2.45 Å", "Ge4, Ge5, Ge6 and Ge9": "1 Si at 2.39 to 2.40 Å and 3 Ge at 2.43 to 2.46 Å", "Ge8": "1 P at 2.40 Å, 2 Si at 2.40 Å and 1 Ge at 2.46 Å", "Ge10 and Ge11": "2 Si at 2.39 to 2.40 Å and 2 Ge at 2.43 to 2.44 Å", "Ge12": "4 Si (3 at 2.40 and 1 at 2.41 Å) [tetrahedron]", "Si1, Si2, Si12, Si13, Si15 and Si16": "1 Si at 2.35 Å and 3 Ge at 2.39 to 2.40 Å", "Si3 and Si14": "2 Si at 2.35 to 2.36 Å and 2 Ge at 2.39 to 2.40 Å", "Si4": "1 P at 2.31 Å and 3 Si (1 at 2.37 and 2 at 2.38 Å)", "Si5, Si6, Si7, Si8, Si9, Si10 and Si17": "3 Si at 2.35 to 2.37 Å and 1 Ge at 2.40 to 2.41 Å", "Si11": "4 Si (2 at 2.36 and 2 at 2.38 Å) [tetrahedron, angles 104 to 111°]", "Si18": "2 P at 2.31 Å and 2 Si at 2.35 and 2.36 Å", "P": "3 Si at 2.31 Å and 1 Ge at 2.40 Å [PSi₃Ge tetrahedron, angles 104 to 116°]"}, "lowest_mixture_of_other_formulas": [{"formula": "Si", "share_of_atoms": 0.531}, {"formula": "Ge", "share_of_atoms": 0.406}, {"formula": "SiP", "space_group": "Cmc2_1", "share_of_atoms": 0.062, "formation_energy_eV_per_atom": -0.182, "structure_is_from": "the Materials Project"}], "energy_above_that_mixture_meV_per_atom": 34}, "notes_on_the_results": {"notes": ["The formation energy is relative to diamond Ge, diamond Si and black P (measured enthalpies usually start from red P or else from white P, which lies higher).", "No moments survive from a start with parallel spins."]}, "run_times": {"relaxation_and_ground_state": ["The learned potential PET-MAD, first guess at the structure, which DFT may not use (32 atoms): 16 s on 4 vCPUs (AMD EPYC).", "r²SCAN single point, 4 runs (32 atoms): from 15 s (56 k-points, light settings) to 41 s (140 k-points) on 16 vCPUs (AMD EPYC), summing to 1.7 min.", "r²SCAN relaxation (32 atoms, 60 k-points, 6 steps): 41 s on 16 vCPUs (AMD EPYC).", "r²SCAN single point with band energies (32 atoms, 60 k-points, bands at 129 k-points): 79 s on 16 vCPUs (AMD EPYC).", "Together these used 61 vCPU-minutes."]}}